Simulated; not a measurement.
{"formula": "Fr2YCuCl6", "space_group": "Fm-3m", "property": "band gap", "method": {"name": "HSE06, without phonons or spin–orbit coupling, but for the values that name the coupling", "program": "dft"}, "notes": ["The change that spin–orbit coupling makes to the gap is from HSE06 made self-consistent with it.", "The remaining notes are on the crystal's structure and ground state.", "Nearly all the compounds of Fr from which the hull is built are copies of like elements' compounds, so a missing competing phase is likelier than usual.", "r²SCAN binds monovalent Cu in halides too weakly against divalent Cu and the metal, by 0.3 to 0.5 eV for each Cu atom in our tests against measurement. So it makes the real CuCl, CuBr and CuI unstable, and halides with less Cu too stable."], "structure": {"cell": {"a": 10.385}, "sites": [["Fr", "8c", 0.25, 0.25, 0.25], ["Y", "4a", 0, 0, 0], ["Cu", "4b", 0.5, 0.5, 0.5], ["Cl", "24e", 0.254, 0, 0]], "relaxed_in": "r²SCAN+rVV10", "starting_structure": "a guess, made by putting other elements into another crystal's structure, with its cell estimated from like compounds, by learned potentials and a fit to DFT's volumes"}, "values": {"band_gap_eV": 4.45, "gap_type": "indirect", "valence_top_at": "L", "conduction_bottom_at": "Γ", "least_direct_gap_eV": 4.6, "least_direct_gap_at": "L", "band_gap_with_spin_orbit_eV": 4.41, "least_direct_gap_with_spin_orbit_eV": 4.57}, "ground_state": {"method": "r²SCAN+rVV10", "program": "dft", "energy_above_hull_meV_per_atom": 19, "band_gap_eV": 2.86, "band_gap_with_spin_orbit_eV": 2.82, "magnetic_order": "none"}, "notes_on_the_results": {"on_the_method": {"known_error": "In our tests on ten ionic halides to which it gave 4 to 6 eV, HSE06 was 1.1 to 2.6 eV narrower than the measured band gap."}}, "run_times": {"this_property": ["HSE06 single point with band energies, 2 runs (10 atoms): 5 s (16 k-points, bands at 1 k-point) and 11 s (3×3×3 k-mesh, bands at 4 k-points) on 16 vCPUs.", "HSE06+SOC single point with band energies (10 atoms, 16 k-points, bands at 1 k-point): 1.8 min on 32 vCPUs (Intel Xeon).", "Together these used 61 vCPU-minutes."]}}